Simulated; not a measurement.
{"formula": "HoV6Sn6", "space_group": "P6/mmm", "property": "optical response and colour of a metal", "method": {"name": "r²SCAN", "program": "our DFT code", "known_error": "In our tests on 21 metals, its reflectance near 633 nm missed the measured one by 4 percentage points in the median, but by 19 to 28 in copper, TiN and AuAl₂, and in an earlier test by 38 in VN."}, "notes": ["The spectrum is that of independent particles, without local fields or spin–orbit coupling. The free electrons' damping isn't calculated, but taken as 0.1 eV. The transitions between bands are smeared by 0.1 eV, and their lifetimes, which would smooth peaks and dips, are left out.", "A reflectance is a flat surface's at normal incidence, and the colour is that of its mirror reflection in daylight. They and ε are means over polarisations. The film is free-standing and has that mean ε, and the sunlight is AM1.5G. The sphere is far smaller than the wavelength, and a value for a range is a mean over photon energy.", "The 4f electrons of Ho are held in the core, so every transition from or to them is missing.", "The lowest plasmon is taken as the first energy at which ε₁ rises through zero with an ε₂ under 2, or under 5 if that zero is sharp. The strongest peak of energy loss can lie far higher. Over 8 eV ε₁ often grazes zero, so the plasmon can be many eV wide, and another zero could have counted. Its energy hasn't been tested against measurement.", "The remaining notes are on the crystal's structure and ground state.", "Ho is calculated as trivalent, with its 4f electrons held in the core, so their moment and levels are left out. Its PAW file is pslibrary's, regenerated with an added f projector that was set by agreement with VASP.", "r²SCAN puts grey tin, the reference for Sn, about 0.1 eV per atom too far below white tin, the metal (against the real difference in Mehl et al., arXiv:2010.07168). So a metal's formation energy can be about 0.1 eV too high for each Sn atom, as our fit to measured intermetallics also finds, with a wide scatter. That changes its energy above the hull only where elemental Sn is a competing phase.", "The ground state's values with spin–orbit coupling are our DFT code's without it, plus the changes that VASP finds in r²SCAN, since our DFT code can't add it with our PAW files that hold 4f electrons in the core."], "structure": {"cell": {"a": 5.469, "c": 9.212}, "sites": [["Ho", "1a", 0, 0, 0], ["V", "6i", 0.5, 0, 0.2484], ["Sn", "2c", "1/3", "2/3", 0], ["Sn", "2d", "1/3", "2/3", 0.5], ["Sn", "2e", 0, 0, 0.3286]], "relaxed_in": "r²SCAN", "starting_structure": "a calculated one from the Open Quantum Materials Database"}, "values": {"unscreened_plasma_energy_of_free_electrons_eV": 2.04, "least_unscreened_plasma_energy_over_polarisations_eV": 1.78, "polarisation_of_plasmon_and_onset": "across c", "lowest_plasmon_eV": 16.84, "interband_onset_eV": null, "reflectance_percent": {"450 nm": 42, "550 nm": 45, "633 nm": 47, "650 nm": 48}, "permittivity_at_633_nm": {"ε1": 2.7, "ε2": 16}, "interband_ε2": {"0.5 eV": 76, "0.75 eV": 42, "1 eV": 40, "1.25 eV": 29, "1.5 eV": 22, "2 eV": 16, "3 eV": 13, "5 eV": 15}, "colour_CIELAB": {"L*": 73, "a*": 2, "b*": 3, "C*": 3}, "sunlight_absorbed_by_an_opaque_piece_percent": 47, "daylight_through_a_10_nm_film_percent": 30, "width_of_hyperbolic_range_eV": 0.0, "absorption_of_a_small_sphere_in_water_um2_per_um3": {"400 to 700 nm": 14, "700 to 1350 nm": 5.6}, "mean_interband_ε2_from_800_to_2500_nm": 38}, "ground_state": {"method": "r²SCAN", "program": "our DFT code", "energy_above_hull_meV_per_atom": 2, "magnetic_order_without_4f_moments": "none"}, "notes_on_the_results": {"notes": ["The free electrons' plasma energy is 2.04 eV (2.2 across c and 1.8 along c). The plasmon is given for light polarised across c, where the crystal conducts best. That polarisation's ε₁ first rises through zero at 0.21 eV, but with an ε₂ of 141 that is too damped to count as a plasmon. The lowest zero that is sharp, or has little loss, is the plasmon at 16.84 eV.", "Up to 8 eV, the mean ε₂ of the transitions between bands has a local peak of 16 at 4.4 eV. For light polarised across c, the ε₂ of the transitions between bands is already over 1 at 0.3 eV, the lowest energy that is looked at, so no onset is given. A clear window, in which it stays under 1 just above the plasmon, is looked for only where the plasmon lies under 5 eV.", "At 633 nm, by axis, ε is 3.8 + 14i across c and 0.50 + 21i along c. Depending on the polarisation, it reflects 44% across c and 54% along c, a contrast of 11 points by the unrounded values.", "The absorption of a small sphere of it in water has no strong, clear peak between 0.5 and 5 eV, but rises to 37 μm² per μm³ by 5 eV. The sphere's plasmon needs ε₁ near −3.5 and a small ε₂.", "From 1.01 eV to 1.46 eV, ε₁ is negative for one polarisation and positive for another, and that is the widest of several such stretches. But to count as hyperbolic it has to be larger in size than ε₂ in both, and no such range is 0.05 eV wide. Within that stretch it comes nearest at 1.14 eV, where ε is −3.5 + 32i across c and 4.5 + 40i along c."]}, "run_times": {"this_property": ["Our DFT code, r²SCAN single point with independent-particle optics (13 atoms, 320 k-points, 105 empty bands): 50 min on 4 vCPUs (AMD EPYC)."]}}